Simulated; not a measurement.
{"formula": "(C4H6O6)(C4H4N2)", "space_group": "P1", "property": "band gap", "method": {"name": "HSE06, without phonons or spin–orbit coupling, but for the values that name the coupling", "program": "dft", "known_error": "In our tests on crystals of molecules or rare-gas atoms, HSE06's gap was 2 to 4.6 eV narrower than our G₀W₀'s and 3.8 narrower than one measured band gap, though 0.3 above one edge of absorption."}, "notes": ["Coordinates of k are in the reciprocal axes of the conventional cell."], "values": {"band_gap_eV": 4.37, "gap_type": "indirect", "valence_top_at": "zone-boundary point k = (0, 0, 0.5)", "conduction_bottom_at": "zone-boundary point k = (0.5, 0, 0)", "least_direct_gap_eV": 4.52, "least_direct_gap_at": "zone-boundary point k = (0.5, 0, −0.5)", "band_gap_with_spin_orbit_eV": 4.37}, "structure": {"cell": {"a": 4.815, "b": 5.304, "c": 9.377, "alpha": 93.84, "beta": 104.36, "gamma": 96.78}, "sites": [["C", "1a", 0, 0, 0], ["C", "1a", 0.0658, 0.7427, 0.1892], ["C", "1a", 0.3297, 0.3497, 0.5664], ["C", "1a", 0.4354, 0.6485, 0.7988], ["C", "1a", 0.4906, 0.2261, 0.4665], ["C", "1a", 0.5702, 0.494, 0.6984], ["C", "1a", 0.8269, 0.1337, 0.0669], ["C", "1a", 0.8956, 0.8785, 0.2562], ["H", "1a", 0.0446, 0.0458, 0.8962], ["H", "1a", 0.0159, 0.5557, 0.5476], ["H", "1a", 0.1641, 0.5864, 0.2403], ["H", "1a", 0.2081, 0.1956, 0.608], ["H", "1a", 0.2557, 0.6309, 0.9607], ["H", "1a", 0.5841, 0.2155, 0.2794], ["H", "1a", 0.6829, 0.3508, 0.7586], ["H", "1a", 0.6885, 0.8076, 0.6148], ["H", "1a", 0.722, 0.287, 0.0159], ["H", "1a", 0.8534, 0.8335, 0.3604], ["O", "1a", 0.1511, 0.5135, 0.4898], ["O", "1a", 0.3399, 0.5129, 0.8945], ["O", "1a", 0.4203, 0.874, 0.7894], ["O", "1a", 0.4546, 0.3054, 0.3347], ["O", "1a", 0.6512, 0.0698, 0.511], ["O", "1a", 0.773, 0.6557, 0.6492], ["N", "1a", 0.1139, 0.8029, 0.0603], ["N", "1a", 0.7748, 0.0717, 0.1939]], "relaxed_in": "r²SCAN+rVV10", "starting_structure": "a measured one from the Crystallography Open Database"}, "ground_state": {"method": "r²SCAN+rVV10", "program": "dft", "energy_above_hull_meV_per_atom": 233, "band_gap_eV": 3.07, "magnetic_order": "none"}, "notes_on_the_results": {"notes": ["Spin–orbit coupling doesn't change the gap in r²SCAN on this structure, and so is taken not to change HSE06's.", "The remaining notes are on the crystal's structure and ground state.", "Its volume ends 8% smaller than in the measured structure from which it began. The calculation leaves out thermal and zero-point expansion.", "Another structure of this formula, a measured one (COD 2015322) in space group P2_1/c, made of separate C₄H₅O₃N molecules, lies 16 meV per atom below the crystal."]}, "run_times": {"this_property": ["HSE06 single point with band energies (26 atoms, 24 k-points, bands at 5 k-points): 30 s on 16 vCPUs (Intel Xeon).", "r²SCAN single point (26 atoms, 50 k-points): 23 s on 4 vCPUs (Intel Xeon).", "r²SCAN single point (26 atoms, 196 k-points): 24 s on 16 vCPUs (Intel Xeon).", "r²SCAN single point with band energies, 3 runs (26 atoms, 50 k-points): from 6 s (bands at 68 k-points) to 28 s (bands at 156 k-points) on 16 vCPUs, summing to 45 s.", "r²SCAN+SOC single point with band energies (26 atoms, 50 k-points, with a search for the band edges over many further k-points): 78 s on 16 vCPUs (Intel Xeon).", "Together these used 49 vCPU-minutes.", "Of these, the runs added for a study of the band edges with spin–orbit coupling (methods run: r²SCAN, r²SCAN+SOC) used 41 vCPU-minutes.", "A calculation may also rest on runs that weren't added for it."]}}